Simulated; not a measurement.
{"formula": "MoO(PO4)", "space_group": "Pnma", "property": "electric field gradients and quadrupole couplings", "method": {"name": "r²SCAN+U (U = 2.7 eV on Mo)", "program": "dft", "known_error": "In our tests on 74 crystals, none a known magnet or with a U, 83 quadrupole couplings lay typically 10% from the measured ones, but small ones can be far off, and in four salts with nearly degenerate d orbitals Fe's Mössbauer splittings were mostly 1.6 to 3 times too large."}, "notes": ["The gradients are for atoms at rest. Vzz is the tensor's principal value of largest size. A coupling is the size of eQVzz/h, for the isotope's tabulated quadrupole moment Q (Stone, IAEA, INDC(NDS)-0833, 2021). A site's number counts its element's sites in the structure's order.", "The gradients are those of the magnetic state, whose order, uneven filling of the orbitals or slight distortion can give a site a gradient or an asymmetry that the structure's symmetry forbids. Where it makes a site's atoms differ, the largest is given. An NQR line leaves out the hyperfine field of that order, which would split it.", "The remaining notes are on the crystal's structure and ground state.", "The gap in r²SCAN+U may be too narrow, but a U on Mo or W can also open a gap in a crystal that is really a metal.", "r²SCAN+U can choose the wrong magnetic order, or give one to a crystal that really has none.", "A U can give moments to a compound with one d electron that really has none, as it does the metal SrVO₃, and VO₂, whose ions really pair."], "caution": "Some of these results are doubtful; see the notes after them.", "values": {"sites": {"Mo": {"Vzz_1e21_V_per_m2": 15.8, "asymmetry": 0.21, "isotope": "95Mo", "quadrupole_coupling_size_MHz": 8.43, "highest_NQR_line_MHz": 2.51}, "P": {"Vzz_1e21_V_per_m2": 1.39, "asymmetry": 0.92}, "O1": {"Vzz_1e21_V_per_m2": 10.5, "asymmetry": 0.39, "Vzz_axis": "towards a neighbouring P", "isotope": "17O", "quadrupole_coupling_size_MHz": 6.5, "highest_NQR_line_MHz": 1.9}, "O2": {"Vzz_1e21_V_per_m2": 10.7, "asymmetry": 0.36, "Vzz_axis": "towards a neighbouring P", "isotope": "17O", "quadrupole_coupling_size_MHz": 6.61, "highest_NQR_line_MHz": 1.94}, "O3": {"Vzz_1e21_V_per_m2": 0.86, "asymmetry": 0.28, "Vzz_axis": "at 82° to its shortest bond (to Mo)", "isotope": "17O", "quadrupole_coupling_size_MHz": 0.53, "highest_NQR_line_MHz": 0.157}, "O4": {"Vzz_1e21_V_per_m2": 10.3, "asymmetry": 0.05, "Vzz_axis": "at 13° to its shortest bond (to P)", "isotope": "17O", "quadrupole_coupling_size_MHz": 6.4, "highest_NQR_line_MHz": 1.92}}}, "structure": {"cell": {"a": 7.632, "b": 6.366, "c": 7.38}, "sites": [["Mo", "4c", 0.1717, 0.25, 0.227], ["P", "4c", 0.3765, 0.25, 0.6204], ["O", "4c", 0.0474, 0.25, 0.9901], ["O", "4c", 0.2182, 0.25, 0.4933], ["O", "4c", 0.3871, 0.25, 0.1719], ["O", "8d", 0.1289, 0.5581, 0.2456]], "relaxed_in": "r²SCAN+U (U = 2.7 eV on Mo)", "starting_structure": "a calculated one from the Alexandria database"}, "ground_state": {"method": "r²SCAN+U", "program": "dft", "energy_above_hull_meV_per_atom": 8, "magnetic_order": "antiferromagnetic"}, "notes_on_the_results": {"notes": ["By Löwdin's projections, O1's p orbital along the axis of Vzz holds 1.53 electrons, and the two across it 1.78 each on average; O2's p orbital along the axis of Vzz holds 1.52 electrons, and the two across it 1.78 each on average; O4's p orbital along the axis of Vzz holds 1.52 electrons, and the two across it 1.77 each on average. These counts move charge from anions to cations, so they compare only between sites with like neighbours, and to about 0.03 electron. In our tests such counts followed large changes of a gradient, but not always those of about 10%.", "Where the asymmetry is near 1, Vzz's sign and axis say little.", "The remaining notes are on the crystal's structure and ground state.", "The crystal lies 8 meV per atom above another structure of this formula, one from the Materials Project in space group P4/n.", "The electrons with a U may settle in several states, and this is the lowest that a search found in this cell."]}, "run_times": {"this_property": ["r²SCAN+U single point with electric field gradients (28 atoms, 120 k-points, spin-polarised): 66 s on 16 vCPUs (AMD EPYC).", "r²SCAN+U single point (28 atoms, 120 k-points, spin-polarised): 67 s on 16 vCPUs (AMD EPYC).", "Together these used 35 vCPU-minutes."]}}